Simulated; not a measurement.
{"formula": "TiNb6Mn2", "space_group": "C2/m", "property": "magnetic ground state among collinear orders", "method": {"name": "r²SCAN", "program": "dft", "known_error": "On metals of V to Ni other than oxides and halides in our tests, it told rightly whether a magnet has a net moment or is an antiferromagnet in 82 of 96, made strong magnets' net moments 14% too large on average, and gave moments to 13 of 22 that have no magnetic order. Its competing phases and elements may have used any of our builds. Put on one zero, their energies agreed within 0.13 meV per atom in nine of ten, but about one magnetic run in fifty ended in another state."}, "notes": ["The moments are spins alone, and a site's is that within a sphere whose radius is about 0.4 of its atom's shortest bond.", "A label such as Nb1 counts that element's sites, in the structure's order.", "Plain r²SCAN's moments in the antiferromagnetic metals that we tested were about right where the measured ones are large, but 1 to 2 μB too high where those are about 2 μB or less. Plain r²SCAN also gives moments, small or large, to many metals that have no magnetic order."], "caution": "Some of these results are doubtful; see the notes after them.", "structure": {"cell": {"a": 10.092, "b": 3.307, "c": 9.611, "beta": 108.48}, "sites": [["Ti", "2a", 0, 0, 0], ["Nb", "4i", -0.0083, 0, 0.3264], ["Nb", "4i", 0.325, 0, 0.1088], ["Nb", "4i", 0.3318, 0, 0.4456], ["Mn", "4i", 0.3395, 0, 0.7786]], "relaxed_in": "r²SCAN", "starting_structure": "a calculated one from the Alexandria database"}, "values": {"magnetic_order": "antiferromagnetic", "kind_of_order_is_decided_in_this_method": true, "net_moment_μB_per_formula_unit": 0.0, "site_moments_μB": {"Ti": [0.68, -0.68], "Nb1": [0.26, -0.26], "Nb2": [0.23, -0.23], "Nb3": [0.23, -0.23], "Mn": [3.1, -3.1]}, "list_of_orders": [{"order": "the ground state's order (spins opposed in none of the Mn–Mn pairs at 3.31 Å, none at 4.46 Å, all at 5.31 Å, none at 5.34 Å and all at 5.38 Å)", "energy_meV_per_magnetic_atom": -22}, {"order": "parallel spins on Mn with Ti opposed", "energy_meV_per_magnetic_atom": 0}, {"order": "spins opposed in none of the Mn–Mn pairs at 3.31 Å, none at 4.46 Å, all at 5.31 Å, all at 5.34 Å and all at 5.38 Å", "energy_meV_per_magnetic_atom": 3.1}, {"order": "spins opposed in none of the Mn–Mn pairs at 3.31 Å, all at 4.46 Å, all at 5.31 Å, none at 5.34 Å and none at 5.38 Å", "energy_meV_per_magnetic_atom": 8.9}, {"order": "spins opposed in all of the Mn–Mn pairs at 3.31 Å, none at 4.46 Å, half at 5.31 Å, half at 5.34 Å and half at 5.38 Å", "energy_meV_per_magnetic_atom": 159}]}, "ground_state": {"method": "r²SCAN", "program": "dft", "energy_above_hull_meV_per_atom": 79}, "notes_on_the_results": {"notes": ["By their coarse meshes of k-points, the list's energies can be several meV off.", "Spins are parallel out to 4.46 Å, and opposed in all of the Mn–Mn pairs at 5.31 Å and in none at 5.34 Å.", "This is the lowest state found from 22 collinear starts. The list's distances and energies, per Mn, are from rougher runs with fewer k-points, on one structure close to the final one. With the two compared states relaxed and with the full k-points, this state lies 9.8 meV per Mn below the state whose large Mn spins are parallel. The list leaves out further states, from +37 up."]}}